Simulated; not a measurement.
{"formula": "Sc2RhPd", "space_group": "Fm-3m", "property": "optical response and colour of a metal", "method": {"name": "r²SCAN", "program": "dft", "known_error": "In our tests on 21 metals, its reflectance near 633 nm missed the measured one by 4 percentage points in the median, but by 19 to 28 in copper, TiN and AuAl₂, and in an earlier test by 38 in VN."}, "notes": ["The spectrum is that of independent particles, without local fields or spin–orbit coupling. The free electrons' damping isn't calculated, but taken as 0.1 eV. The transitions between bands are smeared by 0.1 eV, and their lifetimes, which would smooth peaks and dips, are left out.", "A reflectance is a flat surface's at normal incidence, and the colour is that of its mirror reflection in daylight. They and ε are means over polarisations. The film is free-standing and has that mean ε, and the sunlight is AM1.5G. The sphere is far smaller than the wavelength, and a value for a range is a mean over photon energy. The dip is the lowest clear local minimum from 390 to 750 nm, and its place is only rough.", "The lowest plasmon is taken as the first energy at which ε₁ rises through zero with an ε₂ under 2, or under 5 if that zero is sharp. The strongest peak of energy loss can lie far higher. Over 8 eV ε₁ often grazes zero, so the plasmon can be many eV wide, and another zero could have counted. Its energy hasn't been tested against measurement."], "structure": {"cell": {"a": 6.504}, "sites": [["Sc", "8c", 0.25, 0.25, 0.25], ["Rh", "4a", 0, 0, 0], ["Pd", "4b", 0.5, 0.5, 0.5]], "relaxed_in": "r²SCAN", "starting_structure": "a calculated one from the Alexandria database"}, "values": {"unscreened_plasma_energy_of_free_electrons_eV": 5.84, "lowest_plasmon_eV": 10.72, "interband_onset_eV": null, "reflectance_percent": {"450 nm": 28, "550 nm": 45, "633 nm": 54, "650 nm": 56}, "permittivity_at_633_nm": {"ε1": -4.5, "ε2": 9.1}, "dip_in_reflectance": {"wavelength_nm": 450, "reflectance_percent": 28}, "interband_ε2": {"0.5 eV": 77, "0.75 eV": 41, "1 eV": 15, "1.25 eV": 9.1, "1.5 eV": 8.6, "2 eV": 8.7, "3 eV": 6.4, "5 eV": 15}, "plasmonic_quality_−ε1/ε2_at_633_nm": 0.49, "colour_CIELAB": {"L*": 73, "a*": 4, "b*": 22, "C*": 22}, "sunlight_absorbed_by_an_opaque_piece_percent": 39, "daylight_through_a_10_nm_film_percent": 49, "absorption_of_a_small_sphere_in_water_um2_per_um3": {"400 to 700 nm": 25, "700 to 1350 nm": 7.3}, "mean_interband_ε2_from_800_to_2500_nm": 25}, "ground_state": {"method": "r²SCAN", "program": "dft", "energy_above_hull_meV_per_atom": 16, "magnetic_order": "none"}, "notes_on_the_results": {"notes": ["The mean ε₁ first rises through zero at 2.45 eV, but with an ε₂ of 5.8 that is too damped to count as a plasmon. The lowest zero that is sharp, or has little loss, is the plasmon at 10.72 eV.", "Up to 8 eV, the mean ε₂ of the transitions between bands has local peaks of 11 at 1.7 eV and 19 at 4.6 eV. It is already over 1 at 0.3 eV, the lowest energy that is looked at, so no onset is given. A clear window, in which it stays under 1 just above the plasmon, is looked for only where the plasmon lies under 5 eV.", "Between 0.5 and 5 eV, a small sphere of it in water absorbs with its most prominent peak at 2.32 eV, where its cross-section for each volume is 36 μm² per μm³ and ε is −1.6 + 6.4i. The sphere's plasmon needs ε₁ near −3.5 and a small ε₂.", "The remaining notes are on the crystal's structure and ground state.", "Another structure of this formula, one from OQMD in space group P4/mmm, lies 9 meV per atom below the crystal."]}, "run_times": {"this_property": ["r²SCAN single point with independent-particle optics (4 atoms, 1,024 k-points, 72 bands, k·p interpolation between the k-points): 28 s on 4 vCPUs (AMD EPYC)."]}}